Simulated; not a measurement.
{"formula": "Mg2MnSc3S8", "space_group": "C2/m", "property": "effective masses", "method": {"name": "r²SCAN without spin–orbit coupling or phonons, as the bare bands' conductivity masses, averaged over each edge's carriers at 300 K", "program": "The DFT code and BoltzTraP2 26.3.1", "known_error": "We have no test on magnets, whose masses depend strongly on the functional."}, "notes": ["A carrier's mass is the harmonic mean over directions.", "The distance to the next band is the least at one k-point, among the states within 0.1 eV of the edge.", "A density-of-states mass is that of one band with both spins which would hold as many carriers.", "The moments are held in their order, which a real crystal may have lost at 300 K. Another order, even of nearly the same energy, can halve or double a heavy mass.", "Coordinates of k are in the reciprocal axes of the conventional cell.", "The remaining notes are on the crystal's structure and ground state.", "r²SCAN can choose the wrong magnetic order, or give one to a crystal that really has none."], "caution": "Some of these results are doubtful; see the notes after them.", "structure": {"cell": {"a": 13.059, "b": 7.425, "c": 7.379, "beta": 124.17}, "sites": [["Mg", "4i", 0.3777, 0, 0.6321], ["Mn", "2a", 0, 0, 0], ["Sc", "2c", 0, 0, 0.5], ["Sc", "4e", 0.25, 0.25, 0], ["S", "4i", 0.2372, 0, 0.748], ["S", "4i", 0.2495, 0, 0.2358], ["S", "8j", 0.009, 0.2274, 0.7747]], "relaxed_in": "r²SCAN", "starting_structure": "a calculated one from the Materials Project"}, "values": {"electron_mass_mₑ": 0.74, "electron_masses_by_direction_mₑ": {"at 13° from the normal to the bc plane": 0.34, "at 13° from c": 1.4, "along b": 2.7}, "electron_density_of_states_mass_mₑ": 0.98, "effective_density_of_conduction_states_at_300_K_per_cm3": 2.4e+19, "conduction_bottom_at": "near k = (0, 0.5, 0.5)", "distance_to_the_next_conduction_band_of_its_spin_eV": 1.81, "distance_to_the_conduction_bottom_of_the_other_spin_eV": 1.1, "hole_mass_mₑ": 1.5, "hole_masses_by_direction_mₑ": {"at 11° from the normal to the bc plane": 0.86, "along b": 2.1, "at 11° from c": 2.9}, "hole_density_of_states_mass_mₑ": 1.3, "effective_density_of_valence_states_at_300_K_per_cm3": 3.7e+19, "valence_top_at": "Γ", "distance_to_the_next_valence_band_of_its_spin_eV": 0.52, "distance_to_the_valence_top_of_the_other_spin_eV": 0.56}, "ground_state": {"method": "r²SCAN", "program": "dft", "energy_above_hull_meV_per_atom": 33, "magnetic_order": "ferromagnetic"}, "notes_on_the_results": {"notes": ["The gap of these bands, 0.24 eV, is well under HSE06's, 0.85, but HSE06 can overstate the gaps of such compounds, so either may be the nearer.", "The real crystal may be a metal, without these band edges.", "The remaining notes are on the crystal's structure and ground state.", "The crystal's relaxation began in space group R-3m with 14 atoms in the primitive cell, and didn't keep that symmetry.", "Calculated moments can open a gap as narrow as this crystal's in one that is really a metal, as r²SCAN's do in TaSe₂, though a real gap may also be wider."]}, "run_times": {"this_property": ["r²SCAN single point with band energies, 6 runs (14 atoms, 5×5×5 k-mesh, spin-polarised): from 27 s (bands at 58 k-points) to 47 s (bands at 320 k-points) on 16 vCPUs (AMD EPYC), summing to 3.5 min.", "BoltzTraP2, band interpolation and Boltzmann transport (14 atoms, 2 bands, 667 irreducible k-points): 28 s on 4 vCPUs (AMD EPYC).", "Together these used 58 vCPU-minutes."]}}